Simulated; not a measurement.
{"formula": "C6H6AgClN4O4", "space_group": "P-1", "property": "refractive index and optical absorption", "method": {"name": "r²SCAN+rVV10 by independent particles, moved to HSE06's gap, without excitons, local fields, phonons or spin–orbit coupling", "program": "dft", "known_error": "In our tests on 54 crystals with direct gaps over 1.2 eV, it missed the refractive index measured below the gap by 3% on average, while Abbe numbers were about a quarter too high, and absorption near the edge was often only half the measured."}, "notes": ["Local fields would lower the index and the absorption most for light polarised perpendicular to its chains.", "Coordinates of k are in the reciprocal axes of the conventional cell.", "The remaining notes are on the crystal's structure and ground state.", "r²SCAN+rVV10 puts Cu's and Ag's filled d levels too high, so such a compound's gap is typically 0.6 to 1.1 eV too narrow, and can close."], "values": {"refractive_index_at_long_wavelengths": 1.76, "electronic_permittivity": 3.09, "refractive_index_at_589_nm": 1.79, "refractive_index_at_589_nm_by_polarisation": {"nearly perpendicular to the bc plane": 1.6, "at 29° from b": 1.83, "at 21° from c": 1.92}, "birefringence_at_long_wavelengths": 0.294, "birefringence_at_589_nm": 0.324, "abbe_number": 31, "onset_of_direct_absorption_at_1_per_μm_eV": 4.86, "onset_above_band_gap_eV": 0.11, "onset_of_direct_absorption_at_10_per_μm_eV": 5.04, "direct_absorption_at_589_nm_per_μm": 0, "efficiency_of_an_ideal_solar_cell_0.5_μm_thick_by_direct_absorption_percent": 0.0}, "structure": {"cell": {"a": 6.6, "b": 7.621, "c": 9.976, "alpha": 82.27, "beta": 74.84, "gamma": 78.73}, "sites": [["Ag", "2i", 0.2459, 0.045, 0.252], ["C", "2i", 0.2373, 0.1036, 0.5588], ["C", "2i", 0.2399, 0.9888, 0.948], ["C", "2i", 0.26, 0.8299, 0.6662], ["C", "2i", 0.2491, 1.0081, 0.688], ["C", "2i", 0.2602, 0.0774, 0.8133], ["C", "2i", 0.2971, 0.2468, 0.8269], ["O", "2i", 0.0801, 0.4186, 0.3008], ["O", "2i", 0.1873, 0.7018, 0.2226], ["O", "2i", 0.344, 0.5069, 0.3875], ["O", "2i", 0.424, 0.4347, 0.1541], ["N", "2i", 0.2426, 0.9917, 0.4657], ["N", "2i", 0.2564, 0.8262, 0.5329], ["N", "2i", 0.261, 0.0963, 0.0365], ["N", "2i", 0.2952, 0.2527, 0.9611], ["H", "2i", 0.2107, 0.8542, 0.9852], ["H", "2i", 0.2257, 0.2461, 0.529], ["H", "2i", 0.2659, 0.7166, 0.4818], ["H", "2i", 0.2755, 0.7084, 0.7343], ["H", "2i", 0.3338, 0.3492, 1.0066], ["H", "2i", 0.3244, 0.3601, 0.7513], ["Cl", "2i", 0.2565, 0.5162, 0.2663]], "relaxed_in": "r²SCAN+rVV10", "starting_structure": "a measured one from the Crystallography Open Database"}, "ground_state": {"method": "r²SCAN+rVV10", "program": "dft", "energy_above_hull_meV_per_atom": 611, "magnetic_order": "none"}, "notes_on_the_results": {"notes": ["Every transition is moved up by 0.92 eV, which makes the least direct gap 4.86 eV, as in HSE06. The band gap in HSE06 is 4.74 eV, and without phonons nothing is absorbed between the two.", "The transition across r²SCAN+rVV10's least direct gap, at a point near k = (0.07, 0.02, −0.45), is weak: its Kane energy 2|p|²/m is 0.02 eV, as a mean over polarisations. The first transition at that point whose mean Kane energy is 1 eV or more lies 0.63 eV higher.", "Some polarisation reaches 1 per μm at 4.86 eV, and at 5.02 eV all of them do, a spread of 0.16 eV. The first polarisation lies at 46° from c and the last at 35° from b, 78° apart.", "Up to 12 eV, the mean ε₂, smoothed, has peaks of 3.7 at 6.1 eV, 1.7 at 7.8 eV and 2.8 at 9.9 eV.", "The onsets share the error of HSE06's gap. In our tests on crystals other than halides to which it gave 4 to 6 eV, HSE06 missed 14 measured band gaps by 0.4 eV on average, nearly always too narrow, and 28 edges of absorption by as much, either way.", "The remaining notes are on the crystal's structure and ground state.", "Its volume ends 7% smaller than in the measured structure from which it began. The calculation leaves out thermal and zero-point expansion."]}, "run_times": {"this_property": ["HSE06 single point with band energies (44 atoms, 12 k-points, bands at 10 k-points): 48 s on 16 vCPUs (AMD EPYC).", "r²SCAN+rVV10 single point with independent-particle optics, 2 runs (44 atoms, 40 k-points): 34 s (1 k-point for the optics, 69 empty bands) and 8.8 min (112 empty bands) on 16 vCPUs (AMD EPYC).", "Together these used 2.7 vCPU-hours."]}}